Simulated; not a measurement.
{"formula": "Cs2AgF4", "space_group": "Cmce", "property": "relaxed structure and ground state", "method": {"name": "optB86b-vdW", "program": "VASP 6.6.1", "in_general": "The crystal is relaxed with density functional theory in VASP, a plane-wave PAW code, using optB86b-vdW, a nonlocal van der Waals functional, with spin. DFT starts from a learned potential's guess (PET-MAD or PET-OMat) where that lies near the starting structure, and from the starting structure too where the guess goes far. A few collinear magnetic orders are tried wherever a moment survives, and the relaxation keeps the starting symmetry unless such an order lowers it. All this is at 0 K, for perfectly ordered crystals, without zero-point energy, spin–orbit coupling or a Hubbard U. VASP gives the energies, forces and stresses, and our own optimiser moves the atoms and the cell, with the stress corrected for the finite cutoff.", "caveats": ["An early structure has it in I4/mmm. This is the accepted orthorhombic one, with long and short Ag–F bonds in each layer."]}, "values": {"volume_Å3_per_atom": 21.0, "density_g_per_cm3": 5.08, "formation_energy_eV_per_atom": -2.238, "band_gap_eV": 0.37, "least_direct_gap_eV": 0.39, "magnetic_order": "antiferromagnetic", "net_spin_moment_μB_per_formula_unit": 0.0, "largest_atomic_spin_moment_μB": 0.43}, "structure": {"cell": {"a": 14.392, "b": 6.392, "c": 6.392}, "sites": [["Cs", "8d", 0.3562, 0, 0], ["Ag", "4a", 0, 0, 0], ["F", "8d", 0.151, 0, 0], ["F", "8f", 0, 0.2353, 0.2355]], "relaxed_in": "optB86b-vdW", "starting_structure": "a calculated one from the Materials Project", "before_relaxation": {"space_group": "Cmce", "cell": {"a": 14.291, "b": 6.435, "c": 6.434}, "sites": [["Cs", "8d", 0.3566, 0, 0], ["Ag", "4a", 0, 0, 0], ["F", "8d", 0.1494, 0, 0], ["F", "8f", 0, 0.2325, 0.2307]]}}, "notes_on_the_results": {"notes": ["Relaxed Cs₂AgF₄: space group Cmce, 14 atoms in the primitive cell, 21.00 Å³ per atom, 5.08 g/cm³", "Neighbours: Cs has 9 F (1 at 2.95, 4 at 3.07 and 4 at 3.20 Å). Ag has 6 F (2 at 2.13, 2 at 2.17 and 2 at 2.39 Å) [AgF₆ octahedron, uneven bonds]. F1 has 1 Ag at 2.17 Å and 5 Cs (1 at 2.95 and 4 at 3.20 Å). F2 has 2 Ag at 2.13 and 2.39 Å (180° apart) and 4 Cs at 3.07 Å. The shortest Cs–Ag distance is 3.81 Å.", "DFT ends in this structure both from the starting structure and from a learned potential's guess.", "Formation energy: −2.238 eV per atom, from bcc Cs (space group Im-3m), fcc Ag (space group Fm-3m) and F₂ molecules.", "Magnetism: antiferromagnetic, with no net moment. Spins are opposed in half of the Ag–Ag pairs at 4.52 Å and in half at 6.39 Å. The pairs that F bridges at over 140° are Ag–F–Ag at 4.52 Å (180°), half opposed. The moments within atomic spheres, whose radii are about 0.4 of each atom's shortest bond and so grow with it, are Ag ±0.43, F1 ±0.10, F2 ±0.10 μB.", "This is the lowest state found from nine collinear starts. On the structure relaxed from parallel spins, rougher runs with fewer k-points give the states these energies in meV per Ag, by the share of Ag–Ag pairs that are opposed: this order (half at 4.55 Å, half at 6.43 Å and all at 7.85 Å), −10.0; half at 4.55 Å, half at 6.43 Å and none at 7.85 Å, −5.4; none at 4.55 Å, none at 6.43 Å and all at 7.85 Å, −5.3; half at 4.55 Å, half at 6.43 Å and half at 7.85 Å, −5.2; parallel, 0; all at 4.55 Å, none at 6.43 Å and all at 7.85 Å, +19.1. With each relaxed and with the full k-points, this state lies 6.3 meV per Ag below parallel spins. The list leaves out further states, from +9.0 up.", "Band gap (optB86b-vdW): 0.37 eV, indirect. The least direct gap is 0.39 eV. That is in the zone of the magnetic cell, which is twice as large as the crystal's primitive cell and folds its bands."]}, "run_times": {"this_calculation": ["VASP, optB86b-vdW single point, 10 runs (14 atoms): from 55 s (16 k-points, spin-polarised, light settings) to 6.7 min (128 k-points, spin-polarised) on 16 vCPUs, summing to 27 min.", "VASP, optB86b-vdW single point, 8 runs (28 atoms, spin-polarised): from 2.5 min (16 k-points, light settings) to 12 min (48 k-points) on 32 vCPUs, summing to 48 min.", "The learned potential PET-OMat, finite-difference Hessian to precondition DFT's relaxation, 6 runs: from 8 s (14 atoms) to 12 s (28 atoms) on 4 vCPUs (AMD EPYC), summing to 61 s.", "VASP, optB86b-vdW relaxation, 3 runs (14 atoms, spin-polarised): from 3.3 min (16 k-points, 3 steps) to 18 min (72 k-points, 5 steps) on 16 vCPUs, summing to 31 min.", "VASP, optB86b-vdW relaxation, 4 runs (28 atoms, spin-polarised, 3 steps): from 21 min to 27 min (both of those: 48 k-points) on 32 vCPUs (AMD EPYC), summing to 96 min.", "VASP, optB86b-vdW single point with band energies (28 atoms, 48 k-points, bands at 106 k-points, spin-polarised): 42 min on 32 vCPUs (Intel Xeon).", "Together these used 115 vCPU-hours."]}}